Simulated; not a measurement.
{"material": "amorphous Ge₃₂P₁₂S₃₈Te₁₈", "nominal_atomic_percent": {"Ge": 32.0, "P": 12.0, "S": 38.0, "Te": 18.0}, "how_its_cells_were_made": "A learned potential (a NEP) cooled 6 melts of about 100 atoms (starting temperature 1200 K) at 0.7 K/ps, under 0.3 GPa, and another, PET-MAD, annealed them. VASP, in r²SCAN+rVV10 without spin, then relaxed each glass's atoms and volume at 0 K. The melts were cooled under a load, which was chosen to bring six trial glasses near their measured densities. So fast a quench leaves more disorder than a real glass has, and the composition may really crystallise or unmix.", "cell": "Number 6 of 6. One cell's values scatter about the glass's.", "atoms_in_the_cell": {"Ge": 32, "P": 12, "S": 38, "Te": 18}, "structure": {"method": "A learned potential's quench, last relaxed in r²SCAN+rVV10 by our DFT code.", "cubic_cell_side_angstrom": 14.039, "positions_angstrom": {"Ge": [[10.93, 8.61, 12.48], [8.84, 5.29, 12.91], [2.58, 5.39, 7.09], [8.67, 10.5, 3.22], [2.68, 10.59, 10.71], [11.59, 13.42, 3.12], [13.11, 5.39, 0.09], [5.6, 3.78, 6.92], [1.22, 7.94, 9.27], [8.22, 10.0, 5.69], [2.24, 11.89, 5.62], [13.73, 5.75, 4.26], [1.75, 8.24, 2.18], [0.92, 6.87, 6.03], [4.87, 11.67, 10.58], [11.75, 0.8, 11.28], [1.26, 3.98, 10.75], [12.52, 5.67, 10.47], [10.7, 3.41, 5.61], [3.88, 11.89, 13.76], [2.53, 4.44, 2.69], [4.14, 2.6, 8.59], [11.31, 13.05, 13.9], [6.15, 10.48, 8.86], [4.6, 2.66, 0.69], [9.32, 9.79, 8.73], [3.35, 7.82, 13.45], [12.38, 11.13, 2.6], [6.99, 2.71, 10.47], [13.21, 1.86, 1.17], [8.83, 0.67, 4.68], [8.13, 8.09, 0.34]], "P": [[4.57, 9.63, 7.33], [7.66, 1.42, 6.64], [0.69, 0.92, 9.5], [4.18, 0.23, 8.51], [2.16, 13.41, 8.75], [8.93, 3.17, 7.24], [1.3, 4.34, 0.65], [0.71, 10.13, 5.15], [4.78, 0.01, 10.66], [1.86, 12.0, 2.14], [12.4, 2.81, 8.59], [0.54, 10.4, 2.96]], "S": [[1.65, 1.65, 11.2], [13.05, 0.4, 13.46], [9.78, 2.51, 3.8], [13.69, 7.74, 7.6], [13.77, 6.91, 2.4], [12.62, 4.91, 8.33], [0.85, 3.84, 4.12], [10.22, 0.05, 1.5], [7.49, 8.9, 9.7], [5.49, 10.81, 12.59], [12.39, 2.23, 6.57], [1.31, 10.19, 8.99], [8.98, 9.71, 13.12], [6.28, 2.36, 5.33], [13.34, 0.79, 3.14], [4.76, 3.39, 10.59], [3.58, 10.8, 1.7], [6.84, 0.38, 10.37], [2.46, 13.16, 3.78], [14.02, 7.25, 11.05], [1.23, 8.38, 13.99], [2.18, 3.25, 7.71], [3.02, 6.62, 8.88], [10.52, 13.28, 5.1], [2.19, 8.58, 5.23], [11.96, 3.65, 1.21], [3.83, 2.64, 2.89], [4.38, 11.43, 6.2], [3.14, 8.46, 11.15], [1.27, 2.25, 0.48], [9.96, 8.97, 6.76], [4.44, 5.32, 5.82], [10.25, 13.15, 12.0], [12.29, 11.12, 0.33], [13.27, 13.5, 10.15], [7.67, 4.8, 7.4], [13.07, 3.97, 11.83], [1.34, 13.57, 6.81]], "Te": [[11.19, 5.81, 4.89], [6.61, 6.59, 12.85], [10.96, 9.1, 3.28], [7.96, 11.92, 7.59], [10.0, 6.32, 0.95], [6.97, 8.51, 2.61], [9.99, 6.41, 10.77], [5.3, 0.04, 0.08], [10.02, 2.37, 9.41], [6.19, 8.33, 5.99], [7.14, 3.07, 1.46], [11.4, 9.98, 10.13], [1.61, 12.09, 12.52], [7.2, 12.36, 1.41], [8.32, 2.68, 13.06], [6.65, 13.51, 3.79], [3.98, 6.49, 2.48], [2.88, 4.96, 12.9]]}}, "density": {"method": "The volume that VASP's r²SCAN+rVV10 gave after the learned potential's quench.", "known_error": "It was about 4% under the measured density in 32 chalcogenide glasses and films.", "g_per_cm3": 3.73}, "thermal_conductivity": {"method": "Calculated by the harmonic theory of Allen and Feldman, in r²SCAN+rVV10 without spin, by our plane-wave PAW DFT code. That relaxed the cell's atoms again at its volume, to 0.003 eV/Å, and found its force constants by perturbation theory, at 300 eV and Γ. They were interpolated to 4×4×4 wavevectors, with the long-ranged forces of the Born charges. A mode's diffusivity sums its couplings to the others by the heat flux, and we gave that sum's delta function a Gaussian's standard deviation of 0.51 meV, which is four spacings of the lower half of the modes. The modes have Bose–Einstein statistics, and the structure is frozen at every temperature. Anharmonicity, the long free paths of sound waves, any electrons' heat and a film's interfaces are left out.", "known_error": "It usually reads low, and it failed its check on changes. For about 35 chalcogenide glasses and films at room temperature, it gave a median of about 0.75 of the measured value, and 0.6 to 1.15 for eight in ten. Most bulk selenides read about 0.7, as did Ge₂Sb₂Te₅, the best-measured film, while one laboratory's films and two Te-rich glasses mostly read high. It followed the changes among bulk Ge–Ga–Se glasses, but among like tellurides it did worse than assuming none. Other temperatures are unchecked, and many such glasses soften or crystallise below 600 K.", "at_300_k_w_per_m_k": 0.192, "along_x_y_and_z_at_300_k_w_per_m_k": [0.172, 0.183, 0.219], "by_temperature_w_per_m_k": {"100 K": 0.164, "150 K": 0.179, "200 K": 0.186, "250 K": 0.189, "300 K": 0.192, "400 K": 0.194, "500 K": 0.195, "600 K": 0.196}}, "dielectric_response": {"method": "Perturbation theory in r²SCAN+rVV10 by our DFT code, on one shifted k-point, with the ions' part from the harmonic modes at Γ. One soft mode can dominate that part in a cell.", "known_error": "These weren't checked against measurements, and defect levels in a quenched cell's gap can inflate them. In 99 chalcogenide cells the electronic constant was a median 6% above that of a method in VASP, and the static one 9%. In this cell, the program warned that the k-points may be too few for this response.", "electronic_dielectric_constant": 9.09, "static_dielectric_constant": 16.0, "mean_born_charges_e": {"Ge": 2.24, "P": 0.49, "S": -1.69, "Te": -0.74}}, "run_times": ["r²SCAN+rVV10 relaxation, perturbation theory with a field and Allen–Feldman sums in our DFT code (100 atoms): 810 s on 16 vCPUs (AMD EPYC)."]}